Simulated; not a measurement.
{"formula": "HfAl", "space_group": "Cmcm", "property": "electron–phonon coupling and superconductivity", "method": {"name": "Harmonic phonons and their coupling to the electrons by linear response in PBEsol, with spin–orbit coupling, and then the isotropic Eliashberg equations, with an assumed μ* of 0.13, the conventional value (arXiv:cond-mat/9604124), which we take at the phonons' root mean square energy", "program": "dft", "known_error": "In our tests on 11 heavy superconductors it gave 0.4 to 3.4 times the measured transition temperatures, and typically 0.8 times."}, "notes": ["The mesh of phonons stands for a supercell 13 Å wide. The electrons' smearing of 0.4 eV, with which the phonons were calculated, can hide a weak charge-density wave. For the sums over the Fermi surface, the phonons and their coupling were interpolated onto a much denser mesh.", "Our own script gets the gap at 0 K, which is Δ and not 2Δ, from the isotropic transition by Mitrović's fit, the coherence length from that gap, and the penetration depth from λ and the plasma energy, as means over directions for a crystal without defects.", "It's in PBEsol since we don't run r²SCAN's linear response with spin–orbit coupling."], "caution": "Some of these results are doubtful; see the notes after them.", "structure": {"cell": {"a": 3.25, "b": 10.818, "c": 4.272}, "sites": [["Hf", "4c", 0, 0.1627, 0.25], ["Al", "4c", 0, 0.4298, 0.25]], "relaxed_in": "r²SCAN", "starting_structure": "a calculated one from the Materials Project"}, "values": {"electron_phonon_coupling_lambda": 0.44, "lambda_by_the_element_that_moves": {"Hf": 0.35, "Al": 0.09}, "three_lowest_branches_share_of_lambda_percent": 59, "most_strongly_coupled_share_of_the_zone_that_gives_half_of_lambda_percent": 34, "superconducting_temperature_K": 0.48, "superconducting_temperature_at_other_mu_star_K": {"0.10": 0.95, "0.16": 0.21}, "superconducting_temperature_anisotropic_K": 0.5, "superconducting_temperature_by_mcmillans_formula_K": 0.55, "superconducting_temperature_by_allen_and_dynes_formula_K": 0.56, "superconducting_gap_meV": 0.073, "london_penetration_depth_nm": 52, "coherence_length_nm": 1000, "sommerfeld_coefficient_with_phonon_enhancement_mJ_per_K2_per_mol_of_formula_units": 3.7, "states_of_both_spins_at_fermi_level_per_eV_per_atom": 0.55, "plasma_energy_eV": 4.6, "root_mean_square_fermi_speed_1e6_m_per_s": 0.52, "coupling_weighted_logarithmic_mean_phonon_energy_meV": 13, "coupling_weighted_root_mean_square_phonon_energy_meV": 18, "lambda_times_mean_square_phonon_energy_meV2": 140, "phonon_energy_below_which_half_of_lambda_lies_meV": 12, "highest_phonon_energy_meV": 50}, "ground_state": {"method": "r²SCAN", "program": "dft", "energy_above_hull_meV_per_atom": 20, "magnetic_order": "none"}, "notes_on_the_results": {"notes": ["The values aren't for the structure given, but for the one to which it relaxes again in PBEsol without spin–orbit coupling, where its volume is 1.5% smaller.", "The anisotropic transition temperature is from equations that let the gap vary over the Fermi surface, and follow the density of states away from the Fermi level. At a quarter of that temperature, the middle 90% of the states at the Fermi level have gaps of 0.059 to 0.087 meV, a spread of 37% of their mean. With a transition under 1 K, that spread is unsure, and isn't among the values.", "With an eighth of the points on the mesh for the Fermi surface, λ comes out within 1%, and the transition within 0.1 K. The full mesh's density of states is within 3% of the converged one. The phonons' own mesh wasn't refined. At q = (0, 0, 0.5), q = (0, 1, 0.5) and q = (0.5, 0.5, 0.5) in the reciprocal axes of the cell that is given, where a distortion would double the primitive cell, the phonons are merely interpolated, so an instability there could be missed.", "The remaining notes are on the crystal's structure and ground state.", "Learned potentials relaxed some other structures of this formula and put them higher, and DFT didn't calculate them, so one may still be lower."]}, "run_times": {"this_property": ["PBEsol single point (4 atoms, 144 k-points): 2 s on 4 vCPUs (AMD EPYC 9R45).", "PBEsol relaxation, 2 runs (4 atoms, 6 steps): 10 s (480 k-points) and 30 s (2,940 k-points) on 4 vCPUs (Intel Xeon 6975P-C).", "PBEsol+SOC DFPT electron–phonon coupling with its ground state, Boltzmann resistivity and Eliashberg equations (4 atoms, 972 k-points, 36-point q-mesh, 18,432-point fine k- and q-mesh): 37 min on 60 vCPUs (Intel Xeon).", "Together these used 37 vCPU-hours."]}}